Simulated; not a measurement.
{"formula": "Bi14O20(SO4)", "space_group": "Cm", "property": "large polarons", "method": {"name": "r²SCAN, by Fröhlich's model and Feynman's solution of it, from the band masses, the Born charges and the vibrations at Γ", "program": "dft", "known_error": "In our tests on six simple semiconductors and halides, the electrons' coupling lay within 20% of the value that follows from measurements in five (listed by Devreese, arXiv:cond-mat/0004497) and was half of it in CuCl (whose measured phonon we took from memory), and holes, edges of d or f bands and compounds of Pb, Bi or Po weren't tested."}, "notes": ["Spin–orbit coupling is left out. Where an edge is made of the levels of Bi, other than s levels, it can change that carrier's mass severalfold, and the other values change with the mass.", "Masses are in electron masses, at the polar phonons' energy from each band edge, and α is the Fröhlich coupling. The model leaves out short-range forces, which can trap a carrier whatever its α.", "Here k is in the reciprocal vectors of the cell that is given.", "The remaining notes are on the crystal's structure and ground state.", "With spin–orbit coupling a gap in r²SCAN is usually too narrow, so it needn't be nearer the real one than the gap without."], "caution": "Some of these results are doubtful; see the notes after them.", "structure": {"cell": {"a": 12.327, "b": 17.25, "c": 8.71, "beta": 134.94}, "sites": [["Bi", "2a", 0, 0, 0], ["Bi", "2a", 0.1094, 0, 0.682], ["Bi", "2a", 0.3404, 0, 0.5667], ["Bi", "2a", 0.7677, 0, 0.106], ["Bi", "4b", 0.0534, 0.1566, 0.3427], ["Bi", "4b", 0.1584, 0.3317, 0.7384], ["Bi", "4b", 0.2538, 0.169, 0.14], ["Bi", "4b", 0.3504, 0.3288, 0.5257], ["Bi", "4b", 0.4469, 0.1702, 0.9328], ["S", "2a", 0.5144, 0, 0.3302], ["O", "2a", 0.3479, 0, 0.1238], ["O", "2a", 0.5294, 0, 0.5165], ["O", "4b", 0.0499, 0.3778, 0.8315], ["O", "4b", 0.0508, 0.1225, 0.8353], ["O", "4b", 0.088, 0.4295, 0.3417], ["O", "4b", 0.1309, 0.2449, 0.1596], ["O", "4b", 0.176, 0.0773, 0.2791], ["O", "4b", 0.2311, 0.0787, 0.6422], ["O", "4b", 0.304, 0.2434, 0.6623], ["O", "4b", 0.2991, 0.2556, 0.0043], ["O", "4b", 0.3718, 0.423, 0.0338], ["O", "4b", 0.427, 0.4219, 0.3909], ["O", "4b", 0.4803, 0.256, 0.5119]], "relaxed_in": "r²SCAN", "starting_structure": "a calculated one from the Materials Project"}, "values": {"electron_frohlich_coupling": null, "electron_polaron_binding_meV": null, "electron_polaron_mass_m_e": null, "hole_frohlich_coupling": null, "hole_polaron_binding_meV": null, "hole_polaron_mass_m_e": null, "mean_longitudinal_polar_phonon_meV": null}, "ground_state": {"method": "r²SCAN", "program": "dft", "energy_above_hull_meV_per_atom": 0, "magnetic_order": "none"}, "notes_on_the_results": {"notes": ["A vibration at Γ is too near zero to tell whether the crystal would distort. It lies at 24i cm⁻¹, and its kinetic energy is 92% O.", "ε∞ is 5.03. What follows is for the undistorted crystal, and leaves out any vibration that stays imaginary with the long wave's own field. By the others, 1/ε∞ − 1/ε₀, as a mean over directions, is 0.161. The longitudinal polar modes that screen most lie between 20 and 81 meV. One mean stands for them only roughly. Of all this, only ε∞ counts as a value.", "Electrons, at the zone-boundary point k = (0, 0, 0.5): the conductivity mass is 0.70, and α uses ⟨√m⟩² = 0.75. Summed over the polar modes, α is 2.53, and with a mean phonon of 45 meV the length √(ħ/2mω) is 10.6 Å. The polaron is bound by 119 meV, and its mass is 1.2. By direction and band, the masses run from about 0.43 to 1.3 or more, so one mass stands for them only roughly. None of these numbers for the electrons counts as a value, since the crystal may distort, and since in r²SCAN another valley at the zone-boundary point k = (1, 0, −0.5), or a flat stretch of the band, lies within 0.05 eV of their edge, and the model leaves that out.", "Holes, at the zone-boundary point k = (0, 1, 0): the conductivity mass is 4.3, and α uses ⟨√m⟩² = 5.2. Summed over the polar modes, α is 6.64, and with a mean phonon of 46 meV the length √(ħ/2mω) is 4.0 Å. The polaron is bound by 346 meV, and its mass is 180. With the band's anisotropy, the coupling is taken to add to the polaron's mass as α = 8.36 would in a round band. By direction and band, the masses run from about 1.8 to 10 or more, so one mass stands for them only roughly. The polaron's binding and mass are unsure, since so strongly coupled a carrier may well trap itself and hop, which a large polaron's model doesn't describe. None of these numbers for the holes counts as a value, since the crystal may distort, and since in r²SCAN another valley at a point near k = (0.01, 0, 0.35), or a flat stretch of the band, lies within 0.05 eV of their edge, and the model leaves that out.", "The remaining notes are on the crystal's structure and ground state.", "The ground state's band edges weren't searched for again with spin–orbit coupling, so its gap with that may be too wide.", "Without spin–orbit coupling, a wide gap in r²SCAN of an oxide of Bi is typically within about 10% of the measured edge of absorption."]}, "run_times": {"this_property": ["r²SCAN DFPT Γ-point phonons, permittivity and Born charges with their ground state (39 atoms, 16 k-points, further k-points of its own for the field's response): 3.5 min on 16 vCPUs (AMD EPYC).", "r²SCAN DFPT Γ-point phonons with their ground state (39 atoms, 75 k-points): 19 s on one H100 GPU.", "r²SCAN single point with band energies, 8 runs (39 atoms, 16 k-points): from 15 s (bands at 11 k-points) to 3.0 min (bands at 105 k-points) on 16 vCPUs, summing to 8.5 min.", "Together these used 3.2 vCPU-hours and 19 s of an H100."]}}